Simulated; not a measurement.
{"formula": "Mn2C", "space_group": "Pnnm", "property": "electric field gradients and quadrupole couplings", "method": {"name": "r²SCAN", "program": "dft", "known_error": "In our tests on 74 crystals, none a known magnet or with a U, 83 quadrupole couplings lay typically 10% from the measured ones, but small ones can be far off, and in four salts with nearly degenerate d orbitals Fe's Mössbauer splittings were mostly 1.6 to 3 times too large."}, "notes": ["The gradients are for atoms at rest. Vzz is the tensor's principal value of largest size. A coupling is the size of eQVzz/h, for the isotope's tabulated quadrupole moment Q (Stone, IAEA, INDC(NDS)-0833, 2021).", "The gradients are those of the magnetic state, whose order, uneven filling of the orbitals or slight distortion can give a site a gradient or an asymmetry that the structure's symmetry forbids. Where it makes a site's atoms differ, the largest is given. An NQR line leaves out the hyperfine field of that order, which would split it.", "The remaining notes are on the crystal's structure and ground state.", "r²SCAN can give a metal moments that are too large, or that the real one lacks, and can choose the wrong order."], "caution": "Some of these results are doubtful; see the notes after them.", "values": {"sites": {"Mn": {"Vzz_1e21_V_per_m2": -4.02, "asymmetry": 0.65, "Vzz_axis": "towards a neighbouring C", "isotope": "55Mn", "quadrupole_coupling_size_MHz": 32.1, "highest_NQR_line_MHz": 8.99}, "C": {"Vzz_1e21_V_per_m2": 0.49, "asymmetry": 0.27}}}, "structure": {"cell": {"a": 4.606, "b": 4.713, "c": 2.92}, "sites": [["Mn", "4g", 0.287, 0.3119, 0], ["C", "2a", 0, 0, 0]], "relaxed_in": "r²SCAN", "starting_structure": "a calculated one, made by putting other elements into a structure from the Materials Project or the Crystallography Open Database and relaxing it with the learned potential PET-OMat"}, "ground_state": {"method": "r²SCAN", "program": "dft", "energy_above_hull_meV_per_atom": 0, "magnetic_order": "ferromagnetic"}, "notes_on_the_results": {"notes": ["By Löwdin's projections, Mn's d orbitals hold 5.73 electrons, and dxy + dx²−y² − (dxz + dyz)/2 − dz² is +0.07, with z along the axis of Vzz. These counts move charge from anions to cations, so they compare only between sites with like neighbours, and to about 0.03 electron. A positive imbalance makes Vzz more positive, but uneven p orbitals, which aren't counted, often outweigh it.", "At C, a coarser mesh of k-points may change the gradient by up to a quarter, or by 0.04 × 10²¹ V/m² where it is small."]}, "run_times": {"this_property": ["r²SCAN single point with electric field gradients, 2 runs (6 atoms, spin-polarised): 28 s (2,880 k-points) and 68 s (6,240 k-points) on 16 vCPUs (AMD EPYC).", "r²SCAN single point (6 atoms, 1,344 k-points, spin-polarised): 55 s on 4 vCPUs (AMD EPYC).", "Together these used 29 vCPU-minutes."]}}